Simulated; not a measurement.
{"formula": "PdPtTeO6", "space_group": "P-31c", "property": "dielectric response", "method": {"name": "r²SCAN finite displacements for the vibrations and the Born charges, by forces and Berry phases, and HSE06 perturbation theory for the electronic permittivity, at 0 K, in its magnetic order", "program": "dft", "known_error": "In our tests of this method on magnetic insulators in which HSE06 gave a value, most of them with a U, the electronic permittivity was typically 5% from the measured one (12 crystals, whose mean errors reached 10%), and the static one typically 7% (15, many measured at room temperature, whose mean errors reached 21%), but no tested crystal had a moment on a 4d or 5d metal."}, "notes": ["Perturbation theory here doesn't take r²SCAN with spin, so the electronic permittivity is HSE06's, on the same structure.", "The indices and the reflectance, at normal incidence, hold well below the gap and above the vibrations, and the polarisability is by Clausius and Mossotti's relation. A single permittivity is a mean over directions, and the single index and the reflectance follow from the mean electronic permittivity. The principal indices are listed lowest first, and the birefringence is their spread.", "Tensors have x along a and y in the plane of a and b, and a Born tensor is that of the atom at its site's listed position, with a row for each direction of the field.", "The listed frequencies are harmonic, at Γ and transverse, with each degenerate set given once. Stability away from Γ wasn't calculated.", "The values leave out spin–orbit coupling.", "The remaining notes are on the crystal's structure and ground state.", "r²SCAN can choose the wrong magnetic order, or give one to a crystal that really has none."], "caution": "Some of these results are doubtful; see the notes after them.", "values": {"static_permittivity": 9.86, "electronic_permittivity": 5.74, "ionic_permittivity": 4.13, "refractive_index": 2.4, "principal_refractive_indices": [2.218, 2.479, 2.479], "birefringence": 0.26, "reflectance_below_the_gap": 0.169, "electronic_polarisability_Å3_per_formula_unit": 15.7, "static_permittivity_tensor": [[9.93, 0, 0], [0, 9.93, 0], [0, 0, 9.74]], "electronic_permittivity_tensor": [[6.14, 0, 0], [0, 6.14, 0], [0, 0, 4.92]], "born_charges_e": [{"site": "Pd", "mean": 2.6, "tensor": [[2.28, 0.19, 0], [-0.19, 2.28, 0], [0, 0, 3.22]]}, {"site": "Pt", "mean": 2.45, "tensor": [[2.76, 0, 0], [0, 2.76, 0], [0, 0, 1.82]]}, {"site": "Te", "mean": 5.24, "tensor": [[6.02, 0, 0], [0, 6.02, 0], [0, 0, 3.67]]}, {"site": "O", "mean": -1.71, "tensor": [[-2.28, -0.32, 0.6], [-0.25, -1.41, -0.47], [0.45, -0.54, -1.45]]}], "infrared_active_frequencies_cm-1": [135, 141, 174, 180, 234, 268, 294, 332, 534, 556, 581, 590, 598, 646], "permittivity_that_each_adds": [1.12, 0.02, 0.22, 0.01, 0.02, 0.0, 0.37, 0.18, 1.39, 0.12, 0.29, 0.36, 0.01, 0.02], "other_optical_frequencies_cm-1": [77, 108, 164, 167, 260, 288, 299, 340, 355, 363, 524, 541, 576, 582, 595, 597, 628, 633, 644, 648], "highest_polar_longitudinal_frequency_cm-1": 666}, "structure": {"cell": {"a": 5.194, "c": 9.192}, "sites": [["Pd", "2b", 0, 0, 0], ["Pt", "2c", "1/3", "2/3", 0.25], ["Te", "2d", "2/3", "1/3", 0.25], ["O", "12i", 0.008, 0.3622, 0.6345]], "relaxed_in": "r²SCAN", "starting_structure": "a calculated one from the Alexandria database"}, "ground_state": {"method": "r²SCAN", "program": "dft", "energy_above_hull_meV_per_atom": 16, "magnetic_order": "antiferromagnetic"}, "notes_on_the_results": {"notes": ["Of the 4.13 that the ions add to the mean permittivity, 1.39 comes from the vibration at 534 cm⁻¹ (kinetic energy 89% O), 1.12 from that at 135 cm⁻¹ (59% Pd, 25% Pt and 14% O) and 0.37 from that at 294 cm⁻¹ (54% Te, 27% Pt and 15% O). The polar vibrations' mean frequency, weighted by what each adds and taken over inverse squares, is 222 cm⁻¹.", "The lowest optical vibration's kinetic energy is 50% Pt, 30% Te and 20% O, and the highest one's 85% O.", "Where the gap without exact exchange is narrow or closed, as it is here, HSE06's electronic permittivity can be far off.", "The structure's symmetry forbids piezoelectricity.", "For comparison, the crystal was relaxed again and calculated wholly in PBEsol, with a U of 3.5 eV on Pd. Its volume there is 0.3% smaller. Its gap on the k-mesh is then 1.03 eV. That gives a mean electronic permittivity of 8.55 and a static one of 12.9, with the lowest vibration at 76 cm⁻¹. That relaxation, and any run in PBEsol with phonons or Berry phases, count in this record's times, but not in its values.", "The remaining notes are on the crystal's structure and ground state.", "Without a U, the gap in r²SCAN of a compound with moments on an open d shell can be several times too narrow."]}, "run_times": {"this_property": ["r²SCAN finite-difference Γ-point phonons with their ground state (18 atoms, 144 k-points, spin-polarised): 4.6 min on 16 vCPUs (Intel Xeon).", "r²SCAN single point with Berry-phase polarisation, 10 runs (18 atoms, 196 k-points, spin-polarised): 9 to 76 s each on 16 vCPUs, summing to 7.6 min.", "HSE06 single point (18 atoms, 48 k-points, spin-polarised): 53 s on 16 vCPUs (Intel Xeon).", "HSE06 DFPT permittivity and Born charges with their ground state (18 atoms, 48 k-points, further k-points of its own for the field's response, spin-polarised): 8.6 min on 32 vCPUs (Intel Xeon).", "PBEsol+U single point (18 atoms, 48 k-points, spin-polarised): 12 s on 4 vCPUs (AMD EPYC).", "PBEsol+U single point (18 atoms, 196 k-points, spin-polarised): 11 s on 16 vCPUs (AMD EPYC).", "PBEsol+U relaxation (18 atoms, 48 k-points, spin-polarised, 6 steps): 10 s on 16 vCPUs (AMD EPYC).", "PBEsol+U single point with band energies, 3 runs (18 atoms, 196 k-points, spin-polarised): from 9 s (bands at 21 k-points) to 17 s (bands at 74 k-points) on 16 vCPUs (AMD EPYC), summing to 39 s.", "PBEsol+U DFPT Γ-point phonons, permittivity and Born charges with their ground state (18 atoms, 144 k-points, further k-points of its own for the field's response, spin-polarised): 4.1 min on 16 vCPUs (Intel Xeon).", "Together these used 9.4 vCPU-hours."]}}